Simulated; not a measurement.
{"formula": "RbTl2Al3F12", "space_group": "R-3m", "property": "electric field gradients and quadrupole couplings", "method": {"name": "r²SCAN", "program": "dft", "known_error": "In our tests on 74 crystals, 83 quadrupole couplings of various elements lay typically 10% from the measured ones, and within 25% four times in five, though small ones can be far off."}, "notes": ["The gradients are for atoms at rest. Vzz is the tensor's principal value of largest size. A coupling is the size of eQVzz/h, for the isotope's tabulated quadrupole moment Q (Stone, IAEA, INDC(NDS)-0833, 2021). A site's number counts its element's sites in the structure's order.", "Spin–orbit coupling is left out, which can move the gradients at and beside Tl. In our tests it moved some heavy elements' by next to nothing, and Bi's in Bi₂Se₃ by over half.", "We haven't compared a gradient at Tl with measurement, so the known error doesn't cover it.", "The remaining notes are on the crystal's structure and ground state.", "Without spin–orbit coupling, the gap in r²SCAN of a halide of Tl or Pb is typically about 10% too narrow.", "With spin–orbit coupling a gap in r²SCAN is usually too narrow, so it needn't be nearer the real one than the gap without."], "structure": {"cell": {"a": 7.055, "c": 18.29}, "sites": [["Rb", "3a", 0, 0, 0], ["Tl", "6c", 0, 0, 0.3676], ["Al", "9d", 0.5, 0, 0.5], ["F", "18h", 0.1232, 0.8768, 0.1524], ["F", "18h", 0.1402, 0.8598, 0.7388]], "relaxed_in": "r²SCAN", "starting_structure": "a calculated one from the Alexandria database"}, "values": {"sites": {"Rb": {"Vzz_1e21_V_per_m2": 2.58, "asymmetry": 0.0, "isotope": "87Rb", "quadrupole_coupling_size_MHz": 8.32, "highest_NQR_line_MHz": 4.16}, "Tl": {"Vzz_1e21_V_per_m2": -14.2, "asymmetry": 0.0}, "Al": {"Vzz_1e21_V_per_m2": -2.66, "asymmetry": 0.16, "Vzz_axis": "towards a neighbouring F", "isotope": "27Al", "quadrupole_coupling_size_MHz": 9.41, "highest_NQR_line_MHz": 2.81}, "F1": {"Vzz_1e21_V_per_m2": 10.3, "asymmetry": 0.23}, "F2": {"Vzz_1e21_V_per_m2": 7.83, "asymmetry": 0.1}}}, "ground_state": {"method": "r²SCAN", "program": "dft", "energy_above_hull_meV_per_atom": 14, "magnetic_order": "none"}, "notes_on_the_results": {"notes": ["By Löwdin's projections, Al's p orbital along the axis of Vzz holds 0.38 electrons, and the two across it 0.36 each on average. These counts move charge from anions to cations, so they compare only between sites with like neighbours, and to about 0.03 electron. In our tests an imbalance of under 0.2 electron followed the gradient poorly."]}, "run_times": {"this_property": ["r²SCAN single point with electric field gradients (18 atoms, 162 k-points): 15 s on 4 vCPUs (Intel Xeon).", "r²SCAN single point (18 atoms, 162 k-points): 24 s on 4 vCPUs (Intel Xeon).", "Together these used 2.6 vCPU-minutes."]}}